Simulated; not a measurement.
{"material": "amorphous Al₅₂Si₂₈Hf₂₀ oxide", "family": "amorphous high-κ oxides", "design": {"base": "Al", "second": "Hf", "second_percent": 20, "third": "Si", "third_percent": 28, "fourth": null, "fourth_percent": 0, "nitrogen": 0}, "nominal_atomic_percent": {"Al": 18.98, "Hf": 7.3, "O": 63.5, "Si": 10.22}, "method": "One cell of this glass, which learned potentials quenched from the melt and DFT then relaxed. One cell's values scatter about the glass's. Springs kept the hot anions from pairing. So fast a quench leaves more disorder than a real glass has, and the composition may really crystallise or unmix. VASP then calculated the cells in r²SCAN+rVV10 at one k-point, without spin. A cell counts as relaxed if no force is over 0.15 eV/Å. A learned potential proposes how the ions follow a strain or a field, and directions in which it slides are pinned. That can leave one cell's modulus a fifth too high. The moduli are Voigt's averages, an upper bound. Neighbours are counted within 1.32 times the cation's usual distance to its three nearest anions, and their means are over the cations. The mean bond length averages each kind of bond's median. The formation energy is from the elements' crystals and molecules, whose runs had their own cutoff and k-meshes, with no correction. The electrons' responses are plain r²SCAN's. The spectrum is of independent electrons on a finer mesh, with the empty bands raised by HSE06's shift. Tauc's line is fitted where α is 30,000 to 200,000 per cm, and no gap is given where it ends well below the cells' lowest transitions. The index is at 633 nm, from ε∞ in a finite field, with that spectrum's dispersion.", "check_against_measurements": {"summary": "Against measurements on dense films and bulk glasses of oxides and oxynitrides, this method's mean error, and its root-mean-square error in a change, were: density 1% low and 5% (45 cases); Young's modulus 18% low and 21% (29 cases); index 1% high and 3% (34 cases); dielectric constant κ 3% low and 37% (76 cases); Tauc gap 13% low and 23% (31 cases, and 1 with no value). Over amorphous materials of all sorts, they were 1% high and 2% for 50 bond lengths, and 1% high and 13% for 53 coordination numbers. No formation energy or thermal conductivity was compared.", "properties": {"density": {"bar": "met", "least_change_taken_as_resolved": "12%"}, "Young's modulus": {"bar": "missed, with an error in a change of 21% (23% among films), against a bar of 11% and 64% for predicting no change", "least_change_taken_as_resolved": "26%"}, "refractive index": {"bar": "missed, with an error in a change of 4.1% among films, against a bar of 3.5% and 19% for predicting no change", "least_change_taken_as_resolved": "7%"}, "dielectric constant κ": {"bar": "missed, with an error in a change of 37% (45% among films), against a bar of 15% and 90% for predicting no change", "least_change_taken_as_resolved": "57%"}, "Tauc gap": {"bar": "missed, with an error in a change of 23%, against a bar of 9% and 39% for predicting no change", "least_change_taken_as_resolved": "26%"}, "mean bond length": {"bar": "missed, with an error in a change of 2.7% among films, against a bar of 2% and 22% for predicting no change", "least_change_taken_as_resolved": "4%"}, "mean coordination number": {"bar": "missed, with an error in a change of 13% (15% among films), against a bar of 10% and 69% for predicting no change", "least_change_taken_as_resolved": "17%"}}}, "atoms_in_the_cell": {"Al": 18, "Hf": 8, "O": 63, "Si": 10}, "density_g_per_cm3": 4.452, "youngs_modulus_gpa": 121.32, "mean_coordination": 4.694, "mean_bond_length_angstrom": 1.856, "formation_energy_ev_per_atom": -3.219, "static_dielectric_constant": 8.672, "refractive_index": 1.72, "tauc_gap_ev": 6.142, "bulk_modulus_gpa": 92.76, "shear_modulus_gpa": 47.316, "electronic_dielectric_constant": 2.907, "hse06_gap_between_levels_at_gamma_ev": 5.615, "failures": [], "structure_from_the_learned_potential": {"cubic_cell_side_angstrom": 10.623, "positions_angstrom": {"Al": [[8.032, 10.122, 3.861], [7.596, 6.885, 3.613], [0.047, 6.535, 8.609], [1.794, 9.162, 0.325], [4.227, 10.29, 7.32], [8.915, 2.387, 0.038], [1.433, 1.424, 10.246], [5.616, 9.444, 3.168], [0.351, 4.452, 10.309], [6.38, 1.433, 9.184], [2.789, 5.273, 8.563], [4.947, 4.551, 3.552], [3.023, 2.344, 5.138], [7.574, 9.375, 9.989], [9.93, 5.8, 5.656], [0.291, 3.265, 4.66], [7.286, 9.322, 6.8], [10.282, 9.951, 5.276]], "Hf": [[5.854, 1.537, 5.472], [2.562, 6.35, 1.102], [9.673, 7.144, 0.938], [8.116, 3.031, 7.124], [4.29, 3.672, 0.686], [2.991, 0.589, 2.262], [4.666, 9.715, 10.406], [3.781, 2.422, 8.442]], "O": [[4.722, 8.849, 8.413], [4.712, 7.46, 6.301], [2.855, 0.082, 0.149], [3.458, 4.077, 7.513], [3.689, 5.752, 4.723], [5.197, 6.335, 8.683], [6.195, 8.151, 10.511], [1.811, 9.245, 2.208], [2.855, 0.934, 4.135], [4.684, 0.561, 8.831], [2.564, 9.709, 7.46], [6.181, 3.999, 2.348], [5.333, 2.809, 9.836], [6.515, 0.108, 10.464], [7.757, 9.851, 8.348], [9.925, 2.308, 7.537], [0.901, 8.913, 4.729], [1.755, 1.628, 8.351], [3.871, 5.142, 2.2], [7.24, 8.619, 3.223], [8.874, 8.713, 0.261], [0.382, 8.151, 8.068], [7.67, 6.704, 9.077], [7.227, 7.589, 6.677], [9.798, 5.806, 10.028], [10.338, 2.529, 3.252], [1.025, 6.104, 5.544], [1.071, 5.067, 8.764], [0.262, 10.592, 6.896], [8.845, 6.632, 4.682], [1.043, 5.104, 1.142], [7.354, 4.87, 7.142], [0.018, 2.707, 10.277], [0.997, 1.036, 1.525], [2.752, 2.744, 10.229], [9.005, 1.164, 1.297], [4.649, 3.114, 4.648], [9.735, 0.058, 3.558], [7.978, 2.207, 9.205], [6.439, 0.279, 3.842], [5.757, 10.211, 6.317], [4.676, 10.056, 1.858], [3.89, 2.279, 1.964], [9.72, 4.076, 5.587], [2.811, 6.899, 7.997], [4.533, 8.302, 3.89], [8.364, 3.855, 0.791], [3.374, 5.258, 10.259], [1.889, 4.032, 4.25], [7.692, 2.15, 5.406], [10.209, 7.869, 2.705], [0.934, 7.602, 0.297], [3.346, 8.148, 0.227], [8.538, 9.75, 5.533], [6.209, 2.14, 7.44], [1.913, 6.814, 3.233], [5.988, 6.114, 4.132], [1.254, 2.201, 5.792], [3.855, 1.419, 6.517], [6.18, 5.418, 0.28], [0.859, 10.169, 9.601], [9.48, 6.246, 7.319], [7.98, 6.114, 2.028]], "Si": [[0.647, 1.611, 7.188], [7.834, 6.362, 7.486], [2.072, 5.649, 4.452], [7.241, 4.773, 1.395], [4.754, 7.018, 4.792], [4.297, 7.406, 7.848], [1.022, 8.276, 3.267], [1.1, 9.558, 8.069], [10.196, 1.223, 2.364], [6.26, 6.656, 9.848]]}}, "structure_relaxed_by_dft": {"cubic_cell_side_angstrom": 10.61, "positions_angstrom": {"Al": [[8.027, 10.108, 3.853], [7.59, 6.873, 3.609], [0.034, 6.523, 8.601], [1.788, 9.158, 0.321], [4.219, 10.281, 7.308], [8.906, 2.375, 0.037], [1.444, 1.426, 10.23], [5.611, 9.432, 3.154], [0.351, 4.443, 10.307], [6.372, 1.443, 9.179], [2.776, 5.267, 8.549], [4.935, 4.545, 3.552], [3.018, 2.329, 5.128], [7.572, 9.377, 9.985], [9.924, 5.783, 5.653], [0.292, 3.256, 4.654], [7.276, 9.318, 6.789], [10.271, 9.931, 5.272]], "Hf": [[5.845, 1.532, 5.457], [2.562, 6.364, 1.102], [9.66, 7.132, 0.946], [8.099, 3.025, 7.121], [4.273, 3.68, 0.685], [2.99, 0.589, 2.259], [4.661, 9.712, 10.386], [3.796, 2.429, 8.419]], "O": [[4.718, 8.843, 8.404], [4.685, 7.46, 6.287], [2.847, 0.096, 0.14], [3.452, 4.084, 7.489], [3.694, 5.732, 4.71], [5.183, 6.333, 8.674], [6.187, 8.148, 10.506], [1.814, 9.234, 2.204], [2.869, 0.902, 4.141], [4.676, 0.568, 8.82], [2.562, 9.69, 7.464], [6.174, 3.997, 2.357], [5.334, 2.819, 9.833], [6.508, 0.119, 10.451], [7.751, 9.838, 8.339], [9.908, 2.295, 7.53], [0.916, 8.902, 4.738], [1.766, 1.625, 8.336], [3.879, 5.155, 2.195], [7.233, 8.603, 3.22], [8.86, 8.706, 0.277], [0.358, 8.138, 8.057], [7.66, 6.706, 9.056], [7.208, 7.586, 6.655], [9.776, 5.794, 10.024], [10.326, 2.525, 3.242], [1.031, 6.094, 5.544], [1.06, 5.053, 8.756], [0.266, 10.578, 6.886], [8.843, 6.605, 4.673], [1.037, 5.109, 1.152], [7.319, 4.861, 7.126], [0.022, 2.698, 10.272], [1.0, 1.027, 1.523], [2.75, 2.754, 10.206], [8.991, 1.148, 1.291], [4.636, 3.108, 4.644], [9.736, 0.053, 3.559], [7.97, 2.211, 9.188], [6.433, 0.279, 3.828], [5.749, 10.197, 6.305], [4.675, 10.054, 1.849], [3.863, 2.299, 1.975], [9.711, 4.061, 5.594], [2.793, 6.896, 7.99], [4.53, 8.28, 3.863], [8.357, 3.838, 0.795], [3.36, 5.266, 10.243], [1.888, 4.022, 4.233], [7.692, 2.123, 5.408], [10.203, 7.853, 2.71], [0.934, 7.594, 0.289], [3.343, 8.148, 0.222], [8.528, 9.736, 5.525], [6.184, 2.14, 7.436], [1.924, 6.808, 3.232], [5.995, 6.101, 4.136], [1.258, 2.196, 5.78], [3.848, 1.408, 6.508], [6.179, 5.41, 0.276], [0.848, 10.161, 9.59], [9.46, 6.224, 7.309], [7.973, 6.108, 2.024]], "Si": [[0.65, 1.609, 7.181], [7.813, 6.353, 7.463], [2.075, 5.637, 4.445], [7.234, 4.761, 1.398], [4.754, 7.005, 4.782], [4.282, 7.403, 7.836], [1.031, 8.268, 3.272], [1.091, 9.541, 8.06], [10.184, 1.215, 2.359], [6.254, 6.654, 9.835]]}}, "run_times": ["melt and quench on the learned potential PET-MAD-S 1.6 (with VASP's single points, to correct its pressure), 6 runs (96 to 104 atoms): 6,635 to 9,510 s each on 4 vCPUs (AMD EPYC).", "r²SCAN+rVV10 relaxation in VASP, 6 runs (96 to 104 atoms): 324 to 942 s each on 16 vCPUs (AMD EPYC, Intel Xeon).", "r²SCAN response to a field in VASP, 4 runs (96 to 104 atoms): 643 to 2,367 s each on 16 vCPUs (AMD EPYC, Intel Xeon).", "r²SCAN+rVV10 force constants in VASP, 4 runs (96 to 104 atoms): 405 to 1,163 s each on 16 vCPUs (AMD EPYC).", "r²SCAN+rVV10 elastic constants in VASP, 6 runs (96 to 104 atoms): 676 to 1,514 s each on 16 vCPUs (AMD EPYC).", "HSE06 levels in VASP, 4 runs (96 to 104 atoms): 97 to 284 s each on 16 vCPUs (AMD EPYC, Intel Xeon).", "r²SCAN optical spectrum in VASP, 4 runs (96 to 104 atoms): 398 to 632 s each on 16 vCPUs (AMD EPYC, Intel Xeon)."]}